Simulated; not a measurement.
{"formula": "CrPdAl2", "space_group": "P4/mmm", "property": "magnetic ground state among collinear orders", "method": {"name": "r²SCAN", "program": "dft", "known_error": "On metals of V to Ni other than oxides and halides in our tests, it told rightly whether a magnet has a net moment or is an antiferromagnet in 82 of 96, made strong magnets' net moments 14% too large on average, and gave moments to 13 of 22 that have no magnetic order. Its competing phases and elements may have used any of our builds. Put on one zero, their energies agreed within 0.13 meV per atom in nine of ten, but about one magnetic run in fifty ended in another state."}, "notes": ["The moments are spins alone, and a site's is that within a sphere whose radius is about 0.4 of its atom's shortest bond.", "r²SCAN puts the magnetic metals Cr, Fe and Co too low in energy beside many of their compounds, so one that has been made can seem unstable, most of all where that element is among its competing phases.", "Plain r²SCAN's moments in the antiferromagnetic metals that we tested were about right where the measured ones are large, but 1 to 2 μB too high where those are about 2 μB or less. Plain r²SCAN also gives moments, small or large, to many metals that have no magnetic order."], "caution": "Some of these results are doubtful; see the notes after them.", "structure": {"cell": {"a": 4.372, "c": 3.004}, "sites": [["Cr", "1a", 0, 0, 0], ["Pd", "1c", 0.5, 0.5, 0], ["Al", "2e", 0, 0.5, 0.5]], "relaxed_in": "r²SCAN", "starting_structure": "a calculated one from the Alexandria database"}, "values": {"magnetic_order": "antiferromagnetic", "kind_of_order_is_decided_in_this_method": true, "net_moment_μB_per_formula_unit": 0.0, "site_moments_μB": {"Cr": [3.18, -3.18], "Pd": [0.11, -0.11]}, "list_of_orders": [{"order": "the ground state's order (spins opposed in all of the Cr–Cr pairs at 3.00 Å and none at 4.37 Å)", "energy_meV_per_magnetic_atom": -173}, {"order": "spins opposed in half of the Cr–Cr pairs at 3.00 Å and none at 4.37 Å", "energy_meV_per_magnetic_atom": -90}, {"order": "spins opposed in none of the Cr–Cr pairs at 3.00 Å and all at 4.37 Å", "energy_meV_per_magnetic_atom": -9.9}, {"order": "parallel spins", "energy_meV_per_magnetic_atom": 0}]}, "ground_state": {"method": "r²SCAN", "program": "dft", "energy_above_hull_meV_per_atom": 77}, "notes_on_the_results": {"notes": ["By their coarse meshes of k-points, the list's energies can be several meV off.", "Spins are opposed in all of the Cr–Cr pairs at 3.00 Å. The spins form alternating (001) layers, 3.0 Å apart.", "This is the lowest state found from 17 collinear starts. The list's distances and energies, per Cr, are from rougher runs with fewer k-points, on one structure close to the final one. With the two compared states relaxed and with the full k-points, this state lies 74 meV per Cr below parallel spins. The list leaves out further states, from +7.8 up."]}}